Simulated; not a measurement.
{"formula": "BaIr4B4", "space_group": "P4_2/n", "property": "optical response and colour of a metal", "method": {"name": "r²SCAN", "program": "dft", "known_error": "In our tests on 21 metals, its reflectance near 633 nm missed the measured one by 4 percentage points in the median, but by 19 to 28 in copper, TiN and AuAl₂, and in an earlier test by 38 in VN."}, "notes": ["The spectrum is that of independent particles, without local fields or spin–orbit coupling. The free electrons' damping isn't calculated, but taken as 0.1 eV. The transitions between bands are smeared by 0.1 eV, and their lifetimes, which would smooth peaks and dips, are left out.", "A reflectance is a flat surface's at normal incidence, and the colour is that of its mirror reflection in daylight. They and ε are means over polarisations. The film is free-standing and has that mean ε, and the sunlight is AM1.5G. The sphere is far smaller than the wavelength, and a value for a range is a mean over photon energy.", "The lowest plasmon is taken as the first energy at which ε₁ rises through zero with an ε₂ under 2, or under 5 if that zero is sharp."], "caution": "The crystal's structure or ground state is in some doubt; see the notes after the results.", "values": {"unscreened_plasma_energy_of_free_electrons_eV": 2.88, "least_unscreened_plasma_energy_over_polarisations_eV": 1.81, "polarisation_of_plasmon_and_onset": "along c", "lowest_plasmon_eV": null, "interband_onset_eV": null, "reflectance_percent": {"450 nm": 45, "550 nm": 47, "633 nm": 46, "650 nm": 46}, "permittivity_at_633_nm": {"ε1": 9.6, "ε2": 16}, "interband_ε2": {"0.5 eV": 19, "0.75 eV": 17, "1 eV": 27, "1.25 eV": 23, "1.5 eV": 17, "2 eV": 16, "3 eV": 16, "5 eV": 9.1}, "colour_CIELAB": {"L*": 74, "a*": 0, "b*": 1, "C*": 1}, "sunlight_absorbed_by_an_opaque_piece_percent": 51, "daylight_through_a_10_nm_film_percent": 25, "width_of_hyperbolic_range_eV": 0.0, "absorption_of_a_small_sphere_in_water_um2_per_um3": {"400 to 700 nm": 12, "700 to 1350 nm": 4.9}, "mean_interband_ε2_from_800_to_2500_nm": 21}, "structure": {"origin_choice": 2, "cell": {"a": 7.853, "c": 3.923}, "sites": [["Ba", "2a", 0.25, 0.25, 0.25], ["Ir", "8g", 0.0961, 0.6401, 0.1511], ["B", "8g", 0.0302, 0.9088, 0.1492]], "relaxed_in": "r²SCAN", "starting_structure": "a calculated one from the Alexandria database"}, "ground_state": {"method": "r²SCAN", "program": "dft", "energy_above_hull_meV_per_atom": 39, "magnetic_order": "none"}, "notes_on_the_results": {"notes": ["The free electrons' plasma energy is 2.88 eV (1.8 across c and 4.3 along c). The plasmon is given for light polarised along c, where the crystal conducts best. That polarisation's ε₁ first rises through zero at 0.78 eV, but with an ε₂ of 28 that is too damped to count as a plasmon. That polarisation has no plasmon up to 24 eV.", "Up to 8 eV, the mean ε₂ of the transitions between bands has a local peak of 27 at 1.0 eV. For light polarised along c, the ε₂ of the transitions between bands is already over 1 at 0.3 eV, the lowest energy that is looked at, so no onset is given.", "The absorption of a small sphere of it in water has no strong, clear peak between 0.5 and 5 eV, but rises to 46 μm² per μm³ by 5 eV. The sphere's plasmon needs ε₁ near −3.5 and a small ε₂.", "From 5.40 eV to 6.08 eV, ε₁ is negative for one polarisation and positive for another, and that is the widest of several such stretches. But to count as hyperbolic it has to be larger in size than ε₂ in both, and no such range is 0.05 eV wide. Within that stretch it comes nearest at 5.84 eV, where ε is 1.5 + 7.4i across c and −1.2 + 7.7i along c.", "The remaining notes are on the crystal's structure and ground state.", "The crystal lies 39 meV per atom above another structure of this formula, one from our own calculations in space group P-1."]}, "run_times": {"this_property": ["r²SCAN single point with independent-particle optics (18 atoms, 252 k-points, 63-point k-mesh for the optics, 218 bands, k·p interpolation between the k-points): 34 s on 16 vCPUs (AMD EPYC)."]}}